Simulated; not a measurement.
{"formula": "Cr4Al3", "space_group": "I4/mmm", "property": "magnetic ground state among collinear orders", "method": {"name": "r²SCAN", "program": "dft", "known_error": "On metals of V to Ni other than oxides and halides in our tests, it told rightly whether a magnet has a net moment or is an antiferromagnet in 82 of 96, made strong magnets' net moments 14% too large on average, and gave moments to 13 of 22 that have no magnetic order. Its competing phases and elements may have used one too. Put on one zero, their energies agreed within 0.13 meV per atom in nine of ten, but about one magnetic run in fifty ended in another state."}, "notes": ["The moments are spins alone, and a site's is that within a sphere whose radius is about 0.4 of its atom's shortest bond.", "A label such as Cr1 counts that element's sites, in the structure's order.", "r²SCAN puts the magnetic metals Cr, Fe and Co too low in energy beside many of their compounds, so one that has been made can seem unstable, most of all where that element is among its competing phases.", "r²SCAN can give a metal moments that are too large, or that the real one lacks, and can choose the wrong order."], "caution": "Some of these results are doubtful; see the notes after them.", "structure": {"cell": {"a": 3.016, "c": 20.786}, "sites": [["Cr", "4e", 0, 0, 0.1386], ["Cr", "4e", 0, 0, 0.4257], ["Al", "2a", 0, 0, 0], ["Al", "4e", 0, 0, 0.2902]], "relaxed_in": "r²SCAN", "starting_structure": "a calculated one from the Alexandria database"}, "values": {"magnetic_order": "antiferromagnetic", "kind_of_order_is_decided_in_this_method": true, "net_moment_μB_per_formula_unit": 0.0, "site_moments_μB": {"Cr1": [2.17, -2.17], "Cr2": [2.37, -2.37], "Al1": [0.08, -0.08], "Al2": [0.05, -0.05]}, "list_of_orders": [{"order": "the ground state's order (spins opposed in all of the Cr1–Cr2 pairs at 2.51 Å, none of the Cr2–Cr2 pairs at 3.00 Å, none at 3.10 Å, all of the Cr1–Cr2 pairs at 4.93 Å and all of the Cr1–Cr1 pairs at 5.14 Å)", "energy_meV_per_magnetic_atom": -19.1}, {"order": "spins opposed in all of the Cr1–Cr2 pairs at 2.51 Å, none of the Cr2–Cr2 pairs at 3.00 Å, none at 3.10 Å, all of the Cr1–Cr2 pairs at 4.93 Å and none of the Cr1–Cr1 pairs at 5.14 Å", "energy_meV_per_magnetic_atom": 0}, {"order": "spins opposed in all of the Cr1–Cr2 pairs at 2.51 Å, none of the Cr2–Cr2 pairs at 3.00 Å, all at 3.10 Å, 2/3 of the Cr1–Cr2 pairs at 4.93 Å and all of the Cr1–Cr1 pairs at 5.14 Å", "energy_meV_per_magnetic_atom": 72}]}, "ground_state": {"method": "r²SCAN", "program": "dft", "energy_above_hull_meV_per_atom": 84}, "notes_on_the_results": {"notes": ["By their coarse meshes of k-points, the list's energies can be several meV off.", "Spins are opposed in all of the Cr1–Cr2 pairs at 2.52 Å and in none of the Cr1–Cr1 pairs at 3.02 Å. The spins form alternating (100) layers, 1.5 Å apart.", "This is the lowest state found from 23 collinear starts. The list's distances and energies, per Cr, are from rougher runs with fewer k-points, on the structure relaxed from parallel spins. With the two compared states relaxed and with the full k-points, this state lies 22 meV per Cr below the state that parallel spins led to. Some spins of a parallel start turned over by themselves, so there is no relaxed parallel state to compare with. The list leaves out further states, from +102 up."]}}